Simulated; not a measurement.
{"formula": "La13Sc3", "space_group": "Amm2", "property": "relaxed structure and formation energy", "method": {"name": "r²SCAN", "program": "dft", "known_error": "On alloys and other crystals with few anions or none in our tests, it missed measured formation enthalpies by 0.05 eV per atom and volumes by 1.5% on average. Its competing phases and elements may have used any of our builds. Put on one zero, their energies agreed within 0.13 meV per atom in nine of ten, but about one magnetic run in fifty ended in another state."}, "notes": ["The hull is built from a list of measured and predicted phases of these elements, in the same method. Most of those were relaxed by a learned potential and then loosely by DFT, which in a few left the potential's cell as it was.", "In our tests the cohesive energies of 22 transition metals missed by 0.4 eV per atom on average, and a compound carries its elements' errors in proportion.", "The states at the Fermi level are averaged over about 0.1 eV.", "A label such as La1 counts that element's sites, in the structure's order.", "The formation energy is relative to double hcp La and hcp Sc (ferromagnetic in r²SCAN, unlike the real metal; the moments lower that metal by about 40 meV per Sc atom).", "Our list of phases has no other structure of this formula, so none was compared.", "r²SCAN can give a metal moments that are too large, or that the real one lacks, and can choose the wrong order."], "caution": "Some of these results are doubtful; see the notes after them.", "values": {"formation_energy_eV_per_atom": 0.053, "energy_above_hull_meV_per_atom": 53, "cohesive_energy_eV_per_atom": 3.9, "band_gap_eV": 0.0, "states_at_fermi_level_per_eV_per_atom": 1.36, "unenhanced_sommerfeld_coefficient_mJ_per_K2_per_mol_of_atoms": 3.2, "density_g_per_cm3": 5.63, "volume_Å3_per_atom": 35.74, "magnetic_order": "antiferromagnetic", "kind_of_order_is_decided_in_this_method": true, "net_moment_μB_per_formula_unit": 0.0, "dimensions_of_bonding": 3, "is_polar": true, "nearest_neighbours_Å": {"Sc–Sc": 3.47, "La–Sc": 3.49, "La–La": 3.52}, "neighbours": {"La1, La3 and La7": "10 La at 3.52 to 3.88 Å and 2 Sc at 3.49 to 3.90 Å [anticuboctahedron]", "La2": "8 La (4 at 3.59, 2 at 3.68 and 2 at 3.95 Å) and 4 Sc (2 at 3.67 and 2 at 3.75 Å) [anticuboctahedron]", "La4": "11 La at 3.68 to 3.88 Å and 1 Sc at 3.75 Å [anticuboctahedron]", "La5": "10 La at 3.52 to 3.95 Å and 2 Sc at 3.53 Å [anticuboctahedron]", "La6": "9 La at 3.53 to 3.75 Å and 3 Sc (2 at 3.57 and 1 at 3.79 Å) [anticuboctahedron]", "Sc1": "2 Sc at 3.47 Å and 10 La (4 at 3.49, 4 at 3.75 and 2 at 3.79 Å) [anticuboctahedron]", "Sc2": "3 Sc (1 at 3.47, 1 at 3.49 and 1 at 4.00 Å) and 9 La at 3.50 to 3.90 Å [anticuboctahedron]"}, "lowest_mixture_of_other_formulas": [{"formula": "La", "share_of_atoms": 0.812}, {"formula": "Sc", "share_of_atoms": 0.188}], "energy_above_that_mixture_meV_per_atom": 53}, "structure": {"cell": {"a": 7.488, "b": 11.828, "c": 12.914}, "sites": [["La", "2a", 0, 0, 0], ["La", "2a", 0, 0, 0.4978], ["La", "2b", 0.5, 0, 0.0069], ["La", "4c", 0.2518, 0, 0.7429], ["La", "4d", 0, 0.228, 0.1753], ["La", "4e", 0.5, 0.2424, 0.1662], ["La", "8f", 0.2592, 0.2398, 0.4176], ["Sc", "2b", 0.5, 0, 0.4911], ["Sc", "4c", 0.2669, 0, 0.2593]], "relaxed_in": "r²SCAN", "before_relaxation": {"source": "a calculated one from the Alexandria database", "space_group": "Amm2", "cell": {"a": 7.361, "b": 11.784, "c": 12.715}, "sites": [["La", "2a", 0, 0, 0], ["La", "2a", 0, 0, 0.4982], ["La", "2b", 0.5, 0, 0.0057], ["La", "4c", 0.2533, 0, 0.7414], ["La", "4d", 0, 0.2357, 0.1765], ["La", "4e", 0.5, 0.2423, 0.1705], ["La", "8f", 0.2573, 0.2417, 0.4176], ["Sc", "2b", 0.5, 0, 0.4898], ["Sc", "4c", 0.259, 0, 0.2574]]}}, "notes_on_the_results": {"notes": ["DFT reaches this structure both by itself and after a learned potential has taken the relaxation's first steps. No distortion of lower symmetry was looked for, except any that an order of spins or orbitals brings, so the crystal may be unstable against one.", "In its magnetic order, a distortion shifts atoms by up to 0.03 Å, which is averaged out in the structure that is given."]}, "run_times": {"relaxation_and_ground_state": ["The learned potential PET-MAD, first guess at the structure, which DFT may not use (16 atoms): 13 s on 4 vCPUs (AMD EPYC).", "r²SCAN single point, 3 runs (16 atoms): from 86 s (54 k-points, light settings) to 4.9 min (3×3×3 k-mesh, spin-polarised) on 4 vCPUs (Intel Xeon), summing to 9.3 min.", "r²SCAN single point, 32 runs (spin-polarised, light settings): from 44 s (16 atoms, 54 k-points) to 7.5 min (32 atoms, 32 k-points) on 16 vCPUs, summing to 82 min.", "r²SCAN relaxation, 6 runs (spin-polarised): from 4.5 min (16 atoms, 105 k-points, 6 steps) to 28 min (32 atoms, 50 k-points, 7 steps) on 16 vCPUs (Intel Xeon), summing to 59 min.", "r²SCAN single point with band energies (32 atoms, 105 k-points, bands at 93 k-points, spin-polarised): 14 min on 16 vCPUs (Intel Xeon).", "Together these used 42 vCPU-hours."]}}